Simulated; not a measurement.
{"formula": "MgCuAl3", "space_group": "Pnma", "property": "plasma frequency and Fermi velocity", "method": {"name": "r²SCAN", "program": "The DFT code and BoltzTraP2 26.3.1", "known_error": "In our tests on 28 metals, its plasma frequencies missed the measured ones by 13% in the median and were mostly too high, most of all in the magnets Fe and FeSn, at 1.7 and 2.6 times the measured."}, "notes": ["BoltzTraP2 interpolated the bands from 750 irreducible k-points. The sums over the Fermi surface are at 300 K, without spin–orbit coupling. The plasma frequency is Drude's, unscreened. All electrons are taken to have one mean free path λ, which isn't calculated. Correlations that make electrons heavier are left out."], "values": {"plasma_frequency_eV": 5.33, "rms_fermi_velocity_1e5_m_per_s": 8.66, "resistivity_times_mean_free_path_1e-16_ohm_m2": 15.8, "lowest_plasma_frequency_eV": 4.21, "highest_plasma_frequency_eV": 6.87, "resistivity_times_mean_free_path_along_best_axis_1e-16_ohm_m2": 9.79, "resistivity_times_mean_free_path_along_worst_axis_1e-16_ohm_m2": 24.3}, "structure": {"cell": {"a": 7.998, "b": 3.879, "c": 10.824}, "sites": [["Mg", "4c", 0.1648, 0.25, 0.0137], ["Cu", "4c", 0.1429, 0.25, 0.63], ["Al", "4c", 0.0483, 0.25, 0.4137], ["Al", "4c", 0.3317, 0.25, 0.2832], ["Al", "4c", 0.4219, 0.25, 0.7151]], "relaxed_in": "r²SCAN", "starting_structure": "a calculated one from the Alexandria database"}, "ground_state": {"method": "r²SCAN", "program": "dft", "energy_above_hull_meV_per_atom": 41, "magnetic_order": "none"}, "notes_on_the_results": {"notes": ["The plasma frequency is 6.87 eV along b, 4.51 along c and 4.21 along a, with a root mean square of 5.33. On their own k-mesh, these sums have 0.24 states per eV and atom at the Fermi level.", "The resistivity times λ is 9.79 × 10⁻¹⁶ Ω m² along b, 21.4 along c and 24.3 along a, with a harmonic mean of 15.8."]}, "run_times": {"this_property": ["r²SCAN single point with band energies, 7 runs (20 atoms, 144 k-points): from 10 s (bands at 50 k-points) to 36 s (bands at 750 k-points) on 16 vCPUs (AMD EPYC), summing to 2.4 min.", "BoltzTraP2, band interpolation and Boltzmann transport, 4 runs (20 atoms, 12 bands): from 9 s (50 irreducible k-points) to 16 s (750 irreducible k-points) on 4 vCPUs (AMD EPYC), summing to 47 s.", "Together these used 41 vCPU-minutes."]}}